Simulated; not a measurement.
{"formula": "Mn(BH4)2", "space_group": "I4_1/acd", "property": "band gap and magnetic moments under pressure", "method": {"name": "r²SCAN, from cells of slightly less and more volume with the shape and atoms relaxed, at 0 K", "program": "dft", "known_error": "In our tests of r²SCAN on nine mostly stiff crystals without moments, the gap's dE/d ln V was on average 1.0 eV from the measured one and its dE/dP 7 meV per GPa, though a soft crystal's error per GPa can be many times that, and those tests say nothing of a magnet's slopes."}, "notes": ["The remaining notes are on the crystal's structure and ground state.", "r²SCAN can choose the wrong magnetic order, or give one to a crystal that really has none."], "caution": "The crystal's structure or ground state is in some doubt; see the notes after the results.", "structure": {"origin_choice": 2, "cell": {"a": 7.684, "c": 12.105}, "sites": [["Mn", "8a", 0, 0.25, 0.375], ["B", "16e", 0.0213, 0, 0.25], ["H", "32g", 0.0742, 0.0071, 0.831], ["H", "32g", 0.115, 0.1271, 0.2377]], "relaxed_in": "r²SCAN", "starting_structure": "a calculated one from the Materials Cloud three-dimensional crystals database, as copied in the data set Massive Atomic Diversity"}, "values": {"gap_slope_with_pressure_meV_per_GPa": -93.1, "gap_slope_with_log_volume_eV": 2.67, "least_direct_gap_slope_with_log_volume_eV": 2.67, "log_moment_slope_with_log_volume": 0.07, "hydrostatic_bulk_modulus_GPa": 28.7}, "ground_state": {"method": "r²SCAN", "program": "dft", "energy_above_hull_meV_per_atom": 0, "band_gap_eV": 3.55, "magnetic_order": "antiferromagnetic"}, "notes_on_the_results": {"notes": ["With 2% less and more volume (steps of 0.02 in ln V), and the shape and atoms relaxed, in the same magnetic order, the pressure changes by +0.59 and −0.56 GPa, which is a bulk modulus of 28.7 GPa. Each 1% of volume changes a by 0.48% and c by 0.05%.", "The r²SCAN gap changes by −54 meV when squeezed and by +53 meV when stretched, so dE/d ln V is 2.67 eV and dE/dP is −93.1 meV per GPa.", "The gap stays direct, so the least direct gap has nearly the same slope.", "The integral of the spin density's size, which is 0.44 μB per atom, changes by −0.15% when squeezed and by +0.14% when stretched, so d ln m/d ln V is 0.07.", "The remaining notes are on the crystal's structure and ground state.", "Without a U, the gap in r²SCAN of a compound with moments on an open d shell can be several times too narrow."]}, "run_times": {"this_property": ["r²SCAN relaxation in a fixed cell, 5 runs (44 atoms, 5×5×5 k-mesh, spin-polarised): from 21 s (2 steps) to 42 s (4 steps) on 16 vCPUs (Intel Xeon), summing to 2.9 min.", "r²SCAN single point with band energies, 3 runs (44 atoms, 5×5×5 k-mesh, bands at 39 k-points, spin-polarised): 17 to 32 s each on 16 vCPUs (Intel Xeon), summing to 71 s.", "Together these used 65 vCPU-minutes."]}}